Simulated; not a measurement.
{"step": "Al(N(CH3)2)2(CH3)* → Al(N(CH3)2)(CH3)* + N(CH3)2*", "face": "γ-TiAl(110)", "about": "Part of a network of reactions for the thermal atomic layer deposition of TiAl on itself. The slab was cut from the crystal at rev-vdW-DF2's lattice (a = 2.808, c = 4.064 Å), and is 8.4 Å thick, with its lowest 57% of atoms held and Al outermost. Its indices are those of the usual four-atom cell, whose a is √2 times that one. In rev-vdW-DF2 it had the lowest surface energy, by only 1 to 3%, of 8 endings of 5 low-index faces that aren't polar, each in its smallest cell, at chemical potentials midway between those of the film's equilibria with its two neighbouring solids. In rev-vdW-DF2's tests of this slab with Cl, CO and an adatom, a finer k-mesh than the energies' moved an energy of adsorption by up to 0.02 eV (1.3%), a wider cell (where the site was the same) by 0.02 eV (1.4%), and more held layers by 0.09 eV (6.0%), where the percentages are of those energies' mean size. The film is taken to be this form of the crystal, though it may grow in another, or be amorphous. The clean slab has no moment in rev-vdW-DF2, but r²SCAN+rVV10 has a magnetic state that is 5 meV an atom lower, which isn't used.", "method": "Plane-wave PAW DFT in our DFT code. rev-vdW-DF2 made the structures and vibrations, from starts that learned potentials proposed, and r²SCAN+rVV10, optB88-vdW and RPBE are single points on those structures. optB88-vdW is close kin to rev-vdW-DF2, so their agreement shows little, and RPBE has no dispersion, so it binds large fragments too weakly. A star marks what is adsorbed. Each fragment is alone in its cell on a clean face, where a film that grows is crowded and rough. Energies are electronic, with no zero-point energy unless they say so. The slab is Al48Ti36, with its lowest 48 atoms held, in a cell of 1.37 nm² by 25 Å, with a dipole correction. Its k-mesh is 2×2 shifted for structures and 3×3 for energies, which are extrapolated from a Gaussian smearing of 0.2 eV. Each energy had a search for lower electronic states. rev-vdW-DF2's also tested for a magnet, and the other methods have spin only where it found one. Wavenumbers are with the slab held still, so by the reduced mass the stretch of a bond to one of its atoms is too low, by up to about half where that atom is much the lighter. Reactants and products are each at their lowest found, and apart, from runs that aren't among those timed here. Free molecules and solids were relaxed in rev-vdW-DF2 too, in cells and meshes of their own, and each method has one cutoff for them and the slab. Atoms count as bonded within 1.22 times the sum of their covalent radii plus 0.1 Å, and hollows of different stacking aren't told apart.", "search": "The learned potential PET-MAD began 18 scans and 40 guesses with the bonds half made, and refined the lowest, which it also tried at 24 other places. Another learned potential climbed from 32 copies of the lowest tops. DFT tried 2 of the lowest paths, and a lower one may exist. Moves between sites and conformers are taken to be faster than the step. One calculator jumped between all these structures, which is the likely cause of any warning on its trajectory's energy.", "known_errors": ["Against 15 barriers of small molecules on Ru, Rh, Ir and NiAl, derived from measurements (three are those of functionals that match molecular beams, one of them RPBE), the mean absolute error was 0.41 eV (46% of the mean size) in rev-vdW-DF2, 0.50 (55%) in r²SCAN+rVV10, 0.35 (39%) in optB88-vdW and 0.16 (18%) in RPBE. On average rev-vdW-DF2 put the 7 from the gas 0.56 eV (77%) too low, the 5 splittings on the surface 0.29 eV (31%) too low and the 3 recombinations 0.28 eV (22%) too high. In rev-vdW-DF2, 29 differences between them of over 0.2 eV (0.87 on average) were 58% off, and 86% had the right sign. So rev-vdW-DF2 missed our pass mark (0.2 eV and 25%, with differences under 50% off and 85% right in sign). RPBE met it. Trends between faces are barely tested. No measured case had a halogen, a precursor or a large ligand, or was on Mo or a silicide.", "In all 26 whole reactions that were checked against tabulated enthalpies (of metal halides, carbonyls and RuO₄), all four methods put the way from the gaseous precursor to the film too far uphill, by a mean 1.6 to 1.9 eV a molecule (47% to 57% of the mean size). Their spread doesn't show this error, and how it's shared among the steps is unknown.", "A random 162 steps were searched again on PET-MAD alone, about three times as hard and from another seed. In rev-vdW-DF2 its top was over 0.1 eV lower (about 14% of a typical barrier) in 24, and that much higher in 11. Only 10 of the lower ones were converged saddles that lead to the products, and those were at most 0.5 eV lower.", "As a test of the program alone, VASP made r²SCAN+rVV10 single points on the same structures for 1099 steps of smaller fragments without spin. Its barriers differed from our DFT code's by a mean 0.004 eV (0.6% of their mean size), and by at most 0.03."], "outcome": "The top is a saddle that was converged on DFT's forces, with a negative curvature along its mode. DFT relaxations from its two sides gave the structures before and after it. Those could stop at 0.05 eV/Å, so either may be a shelf and no true minimum.", "top_above_the_reactants_eV": {"rev-vdW-DF2": 0.77, "r²SCAN+rVV10": 0.84, "optB88-vdW": 0.79, "RPBE": 0.77, "range": "0.07 eV, 9% of their mean size (0.07 eV without RPBE)"}, "top_above_the_free_molecule_eV": {"rev-vdW-DF2": -1.88, "r²SCAN+rVV10": -2.03, "optB88-vdW": -1.91, "RPBE": -0.45, "range": "1.58 eV, 101% of their mean size (0.15 eV without RPBE)", "signs": "agree"}, "reaction_energy_eV": {"rev-vdW-DF2": 0.1, "r²SCAN+rVV10": 0.14, "optB88-vdW": 0.14, "RPBE": 0.0, "range": "0.14 eV, of values near zero (0.04 eV without RPBE)", "signs": "too near zero to tell"}, "rates": {"about": "By transition-state theory, at kT/h over the highest in free energy of the top and the two sides, with no tunnelling, diffusion or count of equivalent paths. Where two fragments meet, a constant is per site, and is to be multiplied by both coverages. The adsorbate's atoms vibrate harmonically on a rigid slab, with imaginary modes and those under 50 cm⁻¹ raised to that, which understates the entropy of what is loosely bound.", "°C": [200, 300, 400], "forward": {"rev-vdW-DF2_zero_point_change_to_the_top_eV": -0.05, "rev-vdW-DF2_prefactor_over_the_top_at_300_°C_per_s": "1.4e+13", "log10_rate_constant_per_s": {"rev-vdW-DF2": [5.4, 6.8, 7.8], "r²SCAN+rVV10": [4.7, 6.2, 7.3], "optB88-vdW": [5.3, 6.7, 7.7], "RPBE": [5.5, 6.8, 7.8], "range": [0.8, 0.6, 0.5], "range_without_RPBE": [0.7, 0.6, 0.5]}}, "backward": {"rev-vdW-DF2_zero_point_change_to_the_top_eV": -0.01, "rev-vdW-DF2_prefactor_over_the_top_at_300_°C_per_s": "1.0e+12", "log10_rate_constant_per_s": {"rev-vdW-DF2": [4.9, 6.1, 7.0], "r²SCAN+rVV10": [4.7, 6.0, 6.9], "optB88-vdW": [5.2, 6.4, 7.2], "RPBE": [3.9, 5.3, 6.3], "range": [1.3, 1.1, 0.9], "range_without_RPBE": [0.5, 0.4, 0.3]}}, "from_the_gas": {"about": "Of an ideal gas that is trapped at every collision, and then either leaves or takes this step, on 15 sites a nm².", "collisions_per_site_and_s_at_10_Pa": [7100.0, 6400.0, 5900.0], "log10_chance_per_collision": {"rev-vdW-DF2": [0.0, 0.0, 0.0], "r²SCAN+rVV10": [0.0, 0.0, 0.0], "optB88-vdW": [0.0, 0.0, 0.0], "RPBE": [-2.8, -3.5, -4.0], "range": [2.8, 3.5, 4.0], "range_without_RPBE": [0.0, 0.0, 0.0]}}}, "in_rev-vdW-DF2": {"apart": {"Al(N(CH3)2)2(CH3)*": "Al to 2 Al and 1 Ti; N to 1 Al (×2)", "Al(N(CH3)2)(CH3)*": "Al to 4 Al and 1 Ti; N to 1 Al", "N(CH3)2*": "N to 2 Al"}, "along_the_path": {"before": {"eV_against_the_top_on_the_structures_mesh": -0.51, "parting_Al1–N19_Å": 1.99, "bonded": "Al to 2 Al and 1 Ti; N to 1 Al (×2)"}, "top": {"eV_against_the_top_on_the_structures_mesh": 0.0, "parting_Al1–N19_Å": 2.98, "bonded": "Al to 4 Al and 1 Ti; N to 1 Al (×2)"}, "after": {"eV_against_the_top_on_the_structures_mesh": -0.56, "parting_Al1–N19_Å": 3.8, "bonded": "Al to 4 Al and 1 Ti; N to 1 Al; N to 2 Al"}}, "at_the_top": {"bonds_to_the_slab_Å": {"Al1–Al(s)": [2.73, 2.82, 3.01, 3.17], "Al1–Ti(s)": [2.74], "N10–Al(s)": [1.99], "N19–Al(s)": [1.9]}, "own_bonds_Å": {"Al1–C2": 1.99, "Al1–N10": 2.0, "C6–N10": 1.47, "N10–C11": 1.48, "C15–N19": 1.46, "N19–C20": 1.46}, "bader_charge_e": -1.26, "bader_charges_e": {"Al1": 1.19, "C2": -0.69, "C6": 0.31, "N10": -1.51, "C11": 0.28, "C15": 0.33, "N19": -1.36, "C20": 0.32}, "work_function_eV": {"clean": 4.29, "with_it": 3.88}, "d_band_centre_of_the_bonded_atoms_when_clean_eV": 1.13, "largest_move_of_a_slab_atom_Å": 0.25, "wavenumbers_cm-1": "114i 68 82 88 112 146 152 163 171 180 190 198 201 227 252 260 267 277 280 320 333 443 482 485 594 621 650 894 922 1026 1033 1067 1073 1100 1111 1122 1134 1171 1206 1213 1382 1383 1392 1393 1405 1409 1412 1418 1425 1434 1436 1440 1451 1456 2824 2851 2870 2892 2896 2898 2914 2932 2942 2978 2979 2981 2986 2999 3048", "structure_Å": "Al1 0.00 0.00 1.54; C2 -1.09 -0.31 3.17; H3 -0.45 -0.42 4.07; H4 -1.74 -1.20 3.11; H5 -1.75 0.56 3.34; C6 2.52 0.84 2.99; H7 3.20 1.68 3.20; H8 2.13 0.45 3.95; H9 3.11 0.05 2.50; N10 1.43 1.28 2.10; C11 0.80 2.47 2.71; H12 0.44 2.24 3.73; H13 -0.06 2.81 2.10; H14 1.52 3.31 2.77; C15 3.06 -2.46 2.80; H16 2.93 -2.06 3.82; H17 3.91 -1.95 2.32; H18 3.33 -3.53 2.89; N19 1.84 -2.29 2.01; C20 0.75 -3.03 2.65; H21 -0.18 -2.94 2.07; H22 0.98 -4.11 2.73; H23 0.57 -2.66 3.67; Ti(s) -0.12 -0.17 -1.19; Al(s) 1.87 -1.65 0.22; Al(s) -2.27 -1.56 -0.03; Al(s) 1.95 1.34 0.18; Al(s) -2.27 1.23 0.00"}}, "notes": ["No barrier was sought between the gas and its adsorbed state."], "run_times": ["a search for a fragment's poses with the learned potential PET-MAD (107 atoms): 735 s on 16 vCPUs (AMD EPYC).", "a search for a step's saddles with the learned potential PET-MAD (107 atoms): 1,666 s on 16 vCPUs (AMD EPYC).", "rev-vdW-DF2 search for a saddle and its ends in our DFT code, with the learned potential PET-MAD choosing the steps (107 atoms): 512 s on 16 vCPUs (AMD EPYC).", "rev-vdW-DF2 relaxation of a slab in our DFT code (84 atoms): 24 s on 16 vCPUs (AMD EPYC).", "rev-vdW-DF2 single point on a slab in our DFT code, with a search for lower electronic states, 3 runs (84 to 107 atoms): 22 to 703 s each on 16 vCPUs (AMD EPYC, Intel Xeon).", "r²SCAN+rVV10 single point on a slab in our DFT code, with a search for lower electronic states, 2 runs (84 to 107 atoms): 85 to 152 s each on 16 vCPUs (AMD EPYC).", "optB88-vdW single point on a slab in our DFT code, with a search for lower electronic states, 2 runs (84 to 107 atoms): 35 to 61 s each on 16 vCPUs (AMD EPYC).", "RPBE single point on a slab in our DFT code, with a search for lower electronic states, 2 runs (84 to 107 atoms): 26 to 51 s each on 16 vCPUs (AMD EPYC, Intel Xeon).", "searches for saddles and their ends with a learned potential, and not DFT (107 atoms): 42 s on one shared H100.", "rev-vdW-DF2 force constants of an adsorbate by finite differences in our DFT code, 4 runs (107 atoms): 439 to 872 s each on 16 vCPUs (AMD EPYC, Intel Xeon)."]}